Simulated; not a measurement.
{"formula": "Mg2CuGe", "space_group": "P2_1/m", "property": "relaxed structure and formation energy", "method": {"name": "r²SCAN", "program": "dft", "known_error": "On alloys and other crystals with few anions or none in our tests, it missed measured formation enthalpies by 0.05 eV per atom and volumes by 1.5% on average. Its competing phases and elements may have used any of our builds. Put on one zero, their energies agreed within 0.13 meV per atom in nine of ten, but about one magnetic run in fifty ended in another state."}, "notes": ["The hull is built from a list of measured and predicted phases of these elements, in the same method. Most of those were relaxed by a learned potential and then loosely by DFT, which in a few left the potential's cell as it was.", "In our tests the cohesive energies of 22 transition metals missed by 0.4 eV per atom on average, and a compound carries its elements' errors in proportion.", "The states at the Fermi level are averaged over about 0.1 eV.", "A label such as Mg1 counts that element's sites, in the structure's order.", "The formation energy is relative to hcp Mg, fcc Cu and diamond Ge.", "Our list of phases has no other structure of this formula, so none was compared."], "structure": {"cell": {"a": 5.308, "b": 4.168, "c": 6.616, "beta": 109.6}, "sites": [["Mg", "2e", 0.1503, 0.25, 0.4192], ["Mg", "2e", 0.2262, 0.25, 0.9212], ["Cu", "2e", 0.6112, 0.25, 0.3215], ["Ge", "2e", 0.6626, 0.25, 0.7665]], "relaxed_in": "r²SCAN", "before_relaxation": {"source": "a calculated one from the Alexandria database", "space_group": "P2_1/m", "cell": {"a": 5.327, "b": 4.11, "c": 7.014, "beta": 110.3}, "sites": [["Mg", "2e", 0.1751, 0.25, 0.4291], ["Mg", "2e", 0.2125, 0.25, 0.9132], ["Cu", "2e", 0.6208, 0.25, 0.2928], ["Ge", "2e", 0.6583, 0.25, 0.7817]]}}, "values": {"formation_energy_eV_per_atom": -0.143, "energy_above_hull_meV_per_atom": 139, "cohesive_energy_eV_per_atom": 2.94, "band_gap_eV": 0.0, "states_at_fermi_level_per_eV_per_atom": 0.28, "unenhanced_sommerfeld_coefficient_mJ_per_K2_per_mol_of_atoms": 0.66, "density_g_per_cm3": 4.45, "volume_Å3_per_atom": 17.24, "magnetic_order": "none", "dimensions_of_bonding": 3, "is_polar": false, "nearest_neighbours_Å": {"Cu–Ge": 2.5, "Mg–Cu": 2.71}, "neighbours": {"Mg1": "4 Cu (1 at 2.71 and 3 at 2.73 Å), 3 Ge (2 at 2.77 and 1 at 2.91 Å) and 6 Mg at 3.03 to 3.45 Å", "Mg2": "3 Cu (1 at 2.75 and 2 at 2.93 Å), 4 Ge (1 at 2.82, 1 at 2.83 and 2 at 2.85 Å) and 6 Mg at 3.21 to 3.45 Å", "Cu": "3 Ge (2 at 2.50 and 1 at 2.86 Å) and 7 Mg at 2.71 to 2.93 Å", "Ge": "3 Cu (2 at 2.50 and 1 at 2.86 Å) and 7 Mg at 2.77 to 2.91 Å"}, "shortest_distances_of_other_pairs_Å": {"Cu–Cu": 3.63, "Ge–Ge": 3.96}, "lowest_mixture_of_other_formulas": [{"formula": "Mg2Ge", "space_group": "Fm-3m", "share_of_atoms": 0.5, "formation_energy_eV_per_atom": -0.351, "structure_is_from": "the Materials Project"}, {"formula": "Mg2Cu3Ge", "space_group": "P6_3/mmc", "share_of_atoms": 0.5, "formation_energy_eV_per_atom": -0.211, "structure_is_from": "the Materials Project"}], "energy_above_that_mixture_meV_per_atom": 139}, "notes_on_the_results": {"notes": ["DFT reaches this structure both by itself and after a learned potential has taken the relaxation's first steps. No distortion of lower symmetry was looked for, except any that an order of spins or orbitals brings, so the crystal may be unstable against one.", "No moments survive from a start with parallel spins."]}, "run_times": {"relaxation_and_ground_state": ["The learned potential PET-MAD, first guess at the structure, which DFT may not use (8 atoms): 12 s on 4 vCPUs (Intel Xeon).", "r²SCAN single point, 10 runs (8 atoms): from 10 s (240 k-points, light settings) to 31 s (240 k-points, spin-polarised, light settings) on 4 vCPUs (Intel Xeon), summing to 3.0 min.", "r²SCAN single point, 6 runs: from 7 s (8 atoms, 630 k-points) to 22 s (16 atoms, 120 k-points, spin-polarised, light settings) on 16 vCPUs, summing to 82 s.", "r²SCAN relaxation, 3 runs (8 atoms): from 7 s (270 k-points, 6 steps) to 20 s (630 k-points, 8 steps) on 16 vCPUs (AMD EPYC), summing to 35 s.", "r²SCAN relaxation (8 atoms, 100 k-points, 4 steps): 18 s on 4 vCPUs (Intel Xeon).", "r²SCAN single point with band energies (8 atoms, 320 k-points, bands at 465 k-points): 10 s on 16 vCPUs (AMD EPYC).", "Together these used 48 vCPU-minutes."]}}